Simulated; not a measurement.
{"formula": "Cu2ZrTeSe2", "space_group": "C2/m", "property": "spin–orbit splittings at the band edges", "method": {"name": "r²SCAN with spin–orbit coupling", "program": "dft", "known_error": "In our tests on 11 semiconductors with no atom heavier than tellurium, r²SCAN's split-off energies were typically 5% under the measured ones (in Carrier and Wei, arXiv:cond-mat/0403409), while its gaps are usually too narrow, and its spin splittings have had only one test against measurement (Sakano et al., arXiv:1205.3005)."}, "notes": ["The bands, and so the gap, were made self-consistent with spin–orbit coupling, with no atom moved.", "The crystal has an inversion, which with time reversal keeps every level twofold, so no band's spins are split.", "Coordinates of k are in the reciprocal axes of the conventional cell.", "The remaining notes are on the crystal's structure and ground state.", "r²SCAN puts Cu's and Ag's filled d levels too high, so such a compound's gap is typically 0.6 to 1.1 eV too narrow, and can close."], "structure": {"cell": {"a": 19.892, "b": 3.933, "c": 6.988, "beta": 99.03}, "sites": [["Cu", "4i", 0.0505, 0, 0.1472], ["Cu", "4i", 0.288, 0, 0.5615], ["Zr", "4i", 0.3478, 0, 0.9567], ["Te", "4i", 0.0783, 0, 0.7971], ["Se", "4i", 0.2466, 0, 0.2193], ["Se", "4i", 0.4094, 0, 0.6621]], "relaxed_in": "r²SCAN", "starting_structure": "a calculated one from the Open Quantum Materials Database"}, "values": {"r²SCAN_gap_without_the_coupling_eV": 0.15, "r²SCAN_gap_with_the_coupling_eV": 0.1, "valence_top_at": "Γ", "conduction_bottom_at": "zone-boundary point k = (0, 0, 0.5)", "valence_spin_splitting_meV": 0, "valence_spin_splitting_coefficient_α_eV_Å": 0, "conduction_spin_splitting_meV": 0, "conduction_spin_splitting_coefficient_α_eV_Å": 0}, "ground_state": {"method": "r²SCAN", "program": "dft", "energy_above_hull_meV_per_atom": 54, "magnetic_order": "none"}, "notes_on_the_results": {"notes": ["Without the coupling, neither edge is a threefold level that lies clear of the other bands, so no split-off energy is given."]}, "run_times": {"this_property": ["r²SCAN+SOC single point with band energies (12 atoms, 60 k-points, with a search for the band edges over many further k-points): 12 s on 16 vCPUs (AMD EPYC)."]}}